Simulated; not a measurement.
{"formula": "Ba3Ti3O8", "space_group": "P-1", "property": "magnetic ground state among collinear orders", "method": {"name": "r²SCAN+U (U = 1.4 eV on Ti)", "program": "dft", "known_error": "On oxides and halides with a U in our tests, it told rightly whether a magnet has a net moment or is an antiferromagnet in 158 of 184, missed measured ordered moments by 0.3 μB on average, and gave an order to 10 of 11 that really have none. Its competing phases and elements may have used one too. Put on one zero, their energies agreed within 0.13 meV per atom in nine of ten, but about one magnetic run in fifty ended in another state."}, "notes": ["The moments are spins alone, and a site's is that within a sphere whose radius is about 0.4 of its atom's shortest bond.", "A label such as Ti1 counts that element's sites, in the structure's order.", "A U can give moments to a compound with one d electron that really has none, as it does the metal SrVO₃, and VO₂, whose ions really pair.", "With a U, an order of the d orbitals can distort a crystal far more than it really does."], "caution": "Some of these results are doubtful; see the notes after them.", "values": {"magnetic_order": "antiferromagnetic", "kind_of_order_is_decided_in_this_method": true, "net_moment_μB_per_formula_unit": 0.0, "site_moments_μB": {"Ti1": [0.64, -0.64], "Ti2": [0.08, -0.08]}, "list_of_orders": [{"order": "the ground state's order (spins opposed in all of the Ti–Ti pairs at 5.62 Å, half at 5.76 Å and all at 7.01 Å)", "energy_meV_per_magnetic_atom": -39}, {"order": "spins opposed in none of the Ti–Ti pairs at 5.62 Å, all at 5.76 Å and none at 7.01 Å", "energy_meV_per_magnetic_atom": -11.6}, {"order": "spins opposed in none of the Ti–Ti pairs at 5.62 Å, all at 5.76 Å and all at 7.01 Å", "energy_meV_per_magnetic_atom": -11.2}, {"order": "parallel spins", "energy_meV_per_magnetic_atom": 0}]}, "structure": {"cell": {"a": 5.642, "b": 5.744, "c": 6.998, "alpha": 87.88, "beta": 89.24, "gamma": 61.1}, "sites": [["Ba", "1a", 0, 0, 0], ["Ba", "2i", 0.3364, 0.3288, 0.6694], ["Ti", "1b", 0, 0, 0.5], ["Ti", "2i", 0.3194, 0.3631, 0.1847], ["O", "1c", 0, 0.5, 0], ["O", "1e", 0.5, 0.5, 0], ["O", "2i", 0.1682, 0.6586, 0.335], ["O", "2i", 0.1685, 0.161, 0.3252], ["O", "2i", 0.3476, 0.8353, 0.6795]], "relaxed_in": "r²SCAN+U (U = 1.4 eV on Ti)", "starting_structure": "a calculated one from the Materials Project"}, "ground_state": {"method": "r²SCAN+U", "program": "dft", "energy_above_hull_meV_per_atom": 23}, "notes_on_the_results": {"notes": ["By their coarse meshes of k-points, the list's energies can be several meV off.", "The crystal's relaxation began in space group C2/m with 14 atoms in the primitive cell, and didn't keep that symmetry.", "The lowest calculated mixture of competing phases rests on the fitted energy of Ti, with which that metal's compounds are usually off by 0.1 eV for each of its atoms, and seldom by over 0.3. Alloys and other metal-rich compounds of Ti are left out in r²SCAN+U, and one of them might lower the mixture.", "Spins are opposed in all of the Ti1–Ti1 pairs at 5.64 Å and in none at 5.74 Å. The spins form alternating (1 0 −1) layers, 4.0 Å apart.", "This is the lowest state found from 16 collinear starts. The list's distances and energies, per magnetic atom, are from rougher runs with fewer k-points, on the structure relaxed from parallel spins. With the two compared states relaxed and with the full k-points, this state lies 68 meV per magnetic atom below parallel spins. The list leaves out further states, from −27 up. In the list, the state at 0 is a metal. The atoms that count as magnetic here are 1/3 of the Ti.", "The electrons with a U may settle in several states, and this is the lowest that a search found in this cell. The orbitals with a U have less symmetry than the starting structure, and the atoms were free to follow."]}}